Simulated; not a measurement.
{"material": "amorphous SiO₂/largely crystalline HfO₂ with an oxide layer of Al", "family": "dipole layers between amorphous silica and largely crystalline hafnia", "design": {"dopant": "Al", "codopant": null, "share": 50}, "added_cations_1e14_per_cm2": {"Al": 7.26}, "method": "Learned potentials made this structure. NEP89 quenched the two films, and PET-MAD relaxed them, and then, with every mass set to 25 u, melted the middle of the stack at 5000 K, held it at 3200 K for 4.5 ps, cooled it to 1400 K in 9 ps and then to 100 K, and relaxed it. r²SCAN at 500 eV (PAW, Γ point, dipole correction) then relaxed it for up to 12 steps, towards 0.12 eV/Å. Atoms tagged 0 stayed where the potentials put them, and those tagged 2 moved as one body. The undoped stacks' and crystalline oxides' values were calculated beforehand in the DFT code, with the same PAW files. A threshold shift is the vacuum step of a blank, which is the same stack with a layer of HfO₂, less this stack's.", "check_against_measurements": "This method missed its check: for six elements, differences between mean shifts were 0.32 V off, where 0.25 was allowed and predicting no change gives 0.44. That supports a large change's direction, and not its size. The other quantities are unchecked. Measured with Al alone, in other stacks: +40 mV for each 10¹⁴/cm² (Suarez-Segovia et al., IEEE Electron Device Letters), and +0.12 V for 0.56 nm of its oxide (Zheng et al., IEEE Transactions on Electron Devices, 2022).", "limits": "There is no silicon channel, gate metal or fixed charge, and the layer was put at the interface by hand. The potentials have no explicit long-range electrostatics. PET-MAD's energies favour large dipoles more than r²SCAN's do, so it probably exaggerates differences between layers. The slab's free faces can set its gap. The melt's height is fixed by an assumed volume for each oxide, which the added thickness mostly repeats.", "note": "This is one small glass. Its step scatters from glass to glass by 0.6 to 1.2 V, depending on the layer, so only the mean of many is a prediction. A state's shares are as the DFT code divides it among the atoms, and another division would give other shares.", "zero_of_the_shifts": "The blank only adds HfO₂ to HfO₂, which should shift nothing, yet its vacuum step lies 0.26 ± 0.05 V from that of the stack with no layer, for an unknown cause. So the zero of these shifts is unsure by about that much, and those from the blank were mostly more negative than the measured ones.", "threshold_shift_of_all_cells_V": {"mean": 0.183, "standard_error": 0.08, "cells": 128, "mean_from_the_stack_with_no_layer": 0.448}, "r2SCAN": {"vacuum_step_hafnia_less_silica_eV": -2.545, "slab_gap_eV": 3.143, "highest_filled_state_shares": {"O": 0.95, "Si": 0.02, "Hf": 0.0, "Al": 0.04}, "lowest_empty_state_shares": {"O": 0.39, "Si": 0.0, "Hf": 0.61, "Al": 0.0}, "threshold_shift_V": 1.176, "largest_force_left_eV_per_angstrom": 0.091, "dopants": {"Al": {"effective_coordination_number": 3.94, "oxygen_bond_angstrom": 1.767, "share_of_its_oxygens_on_Si": 0.57, "share_of_its_oxygens_on_Hf": 0.6}}, "Si_O_Si_bridges": 38, "oxygens_on_one_Si": 20, "O_O_bonds": 0}, "structure_from_the_learned_potentials": {"cell_angstrom": [10.5, 10.5, 28.0], "elements": "O O Si O O O O Si Si O O Si O O O Si O O Si Si Si O O Si O O O Si O O Si Si O O O O O Si Si O O O Si Si O O Si O O Si O O O O O O O O O Si O Si Si O O O O Si Si O O Si Hf O O O Hf Hf O O O Hf O Hf O Hf Hf O O Hf Hf O O O O Hf O O O O Hf Hf O Hf Hf O O O O O O O O O Hf Hf Hf Hf O O O O O Hf O O Hf O O O O Hf O O O Hf Hf O O O Hf O O O Al O O Al Al O O Al O Al O O Al O O O Al O O Al", "tags": "10001011101011000110110111110011001110110101000100010101111001010000100011221212111121222222212221121212211211221112122212211111111212221122122111111111111111111111", "positions_angstrom": [[9.206, 2.649, 10.429], [0.514, 7.755, 7.813], [7.578, 5.099, 5.852], [5.448, 2.96, 7.206], [10.291, 0.4, 11.036], [6.96, 9.418, 5.634], [9.808, 8.27, 11.068], [4.317, 2.851, 15.862], [2.532, 0.655, 9.185], [1.35, 4.02, 5.267], [4.483, 1.384, 12.814], [0.034, 3.964, 6.252], [1.191, 1.625, 9.284], [2.95, 0.401, 10.708], [3.249, 5.728, 5.498], [6.077, 6.374, 8.105], [7.47, 6.648, 5.278], [10.123, 6.113, 9.779], [10.116, 1.524, 9.758], [3.808, 7.034, 6.262], [5.28, 4.88, 10.468], [7.559, 8.238, 14.84], [5.039, 7.69, 5.433], [7.873, 7.053, 15.881], [9.851, 6.085, 12.553], [6.585, 1.743, 10.143], [6.44, 4.22, 11.321], [9.614, 2.71, 15.216], [6.71, 7.757, 7.538], [0.316, 5.029, 7.443], [6.625, 0.261, 9.626], [3.242, 0.548, 12.28], [4.504, 6.445, 7.636], [2.979, 3.756, 7.338], [9.02, 6.09, 15.436], [3.71, 9.419, 12.528], [3.31, 6.729, 13.877], [4.164, 3.02, 8.163], [10.439, 6.774, 11.258], [6.489, 6.18, 16.276], [4.05, 3.232, 5.015], [2.115, 6.154, 9.078], [5.555, 2.891, 5.599], [9.14, 9.674, 11.326], [9.461, 0.794, 8.446], [3.743, 1.508, 8.571], [9.966, 0.881, 6.916], [5.388, 9.843, 10.201], [0.534, 10.145, 6.604], [2.902, 4.169, 5.747], [2.411, 9.718, 8.343], [6.027, 6.129, 9.676], [6.595, 4.036, 5.087], [4.954, 2.939, 17.457], [0.008, 2.388, 6.639], [5.925, 8.244, 12.267], [7.904, 10.452, 17.104], [3.902, 5.489, 11.141], [3.768, 7.888, 10.414], [0.559, 6.25, 8.454], [9.084, 4.483, 5.686], [4.795, 8.782, 11.258], [1.488, 8.949, 7.257], [4.592, 3.839, 9.444], [8.576, 0.774, 6.106], [6.12, 1.372, 5.424], [6.996, 5.216, 7.387], [7.029, 0.372, 6.36], [2.836, 6.548, 10.504], [2.605, 8.134, 6.371], [6.599, 0.377, 7.985], [6.583, 7.89, 5.914], [1.544, 1.952, 17.401], [2.97, 8.883, 19.366], [6.396, 5.526, 22.977], [1.477, 0.278, 21.171], [4.409, 6.289, 15.368], [2.588, 9.024, 21.453], [1.058, 5.48, 15.063], [9.254, 3.776, 20.973], [2.762, 5.589, 19.415], [1.312, 5.539, 16.921], [10.417, 3.214, 16.588], [9.302, 3.706, 18.772], [3.954, 2.028, 22.942], [1.01, 9.243, 16.647], [0.002, 0.274, 22.558], [4.007, 0.278, 20.977], [9.202, 2.027, 22.933], [2.591, 2.027, 21.462], [7.838, 5.525, 21.449], [9.201, 5.53, 22.929], [6.397, 9.02, 22.978], [9.55, 3.801, 14.099], [1.145, 2.026, 22.985], [5.252, 0.272, 22.562], [4.004, 3.774, 20.978], [8.002, 9.17, 19.388], [2.906, 2.124, 15.862], [6.723, 3.773, 21.17], [3.983, 7.18, 18.832], [5.251, 7.272, 22.556], [8.008, 5.642, 19.284], [5.252, 3.774, 22.563], [7.84, 2.024, 21.455], [3.223, 6.589, 16.957], [4.865, 8.352, 14.934], [1.474, 3.776, 21.172], [10.386, 5.354, 18.486], [5.244, 5.433, 18.68], [9.252, 7.274, 20.966], [6.724, 0.274, 21.168], [2.118, 9.133, 15.07], [5.414, 8.356, 18.234], [3.829, 3.923, 18.898], [10.499, 3.775, 22.561], [6.844, 1.927, 17.23], [2.588, 5.527, 21.456], [1.144, 5.528, 22.979], [9.256, 0.279, 20.97], [5.63, 2.03, 15.322], [4.002, 7.273, 20.972], [6.397, 2.022, 22.982], [3.893, 0.101, 18.843], [7.966, 1.912, 19.13], [0.091, 2.136, 19.032], [9.442, 0.326, 18.788], [3.006, 1.964, 19.251], [7.608, 3.845, 17.532], [9.235, 9.999, 12.944], [0.011, 9.158, 18.896], [10.499, 7.275, 22.553], [9.902, 9.058, 15.542], [1.471, 7.276, 21.161], [3.954, 9.023, 22.928], [7.838, 9.024, 21.448], [8.608, 10.372, 15.041], [2.294, 3.889, 17.642], [6.722, 7.274, 21.16], [1.146, 9.022, 22.978], [9.582, 7.348, 18.799], [9.203, 9.026, 22.923], [3.952, 5.528, 22.933], [7.906, 9.972, 10.371], [6.832, 5.398, 17.932], [1.836, 0.819, 12.971], [8.114, 7.687, 17.393], [7.489, 2.796, 11.199], [6.056, 1.516, 13.608], [0.044, 0.569, 17.047], [5.735, 0.39, 18.152], [3.285, 8.456, 14.043], [8.237, 1.959, 15.728], [6.192, 8.796, 13.903], [2.491, 0.1, 17.478], [10.149, 1.318, 14.452], [0.147, 0.678, 12.894], [0.659, 7.385, 17.397], [6.699, 10.441, 14.142], [1.562, 6.89, 11.455], [10.054, 5.46, 14.155], [4.347, 4.334, 15.275], [7.425, 2.13, 12.796], [6.86, 9.308, 18.052]]}, "structure_after_r2SCAN": {"cell_angstrom": [10.5, 10.5, 28.0], "elements": "O O Si O O O O Si Si O O Si O O O Si O O Si Si Si O O Si O O O Si O O Si Si O O O O O Si Si O O O Si Si O O Si O O Si O O O O O O O O O Si O Si Si O O O O Si Si O O Si Hf O O O Hf Hf O O O Hf O Hf O Hf Hf O O Hf Hf O O O O Hf O O O O Hf Hf O Hf Hf O O O O O O O O O Hf Hf Hf Hf O O O O O Hf O O Hf O O O O Hf O O O Hf Hf O O O Hf O O O Al O O Al Al O O Al O Al O O Al O O O Al O O Al", "tags": "10001011101011000110110111110011001110110101000100010101111001010000100011221212111121222222212221121212211211221112122212211111111212221122122111111111111111111111", "positions_angstrom": [[9.19, 2.644, 10.438], [0.514, 7.755, 7.813], [7.578, 5.099, 5.852], [5.448, 2.96, 7.206], [10.228, 0.371, 10.981], [6.96, 9.418, 5.634], [9.876, 8.258, 10.936], [4.095, 2.622, 15.648], [2.512, 0.661, 9.153], [1.35, 4.02, 5.267], [4.396, 1.309, 12.712], [0.034, 3.964, 6.252], [1.18, 1.644, 9.28], [2.875, 0.337, 10.668], [3.249, 5.728, 5.498], [6.077, 6.374, 8.105], [7.47, 6.648, 5.278], [10.091, 6.062, 9.743], [10.104, 1.539, 9.741], [3.808, 7.034, 6.262], [5.292, 4.869, 10.464], [7.409, 7.968, 14.605], [5.039, 7.69, 5.433], [7.682, 6.825, 15.685], [9.71, 6.095, 12.473], [6.569, 1.682, 10.17], [6.439, 4.187, 11.326], [9.375, 2.578, 15.006], [6.71, 7.757, 7.538], [0.316, 5.029, 7.443], [6.585, 0.221, 9.603], [3.16, 0.446, 12.23], [4.504, 6.445, 7.636], [2.979, 3.756, 7.338], [8.873, 5.856, 15.358], [3.659, 9.327, 12.459], [3.187, 6.558, 13.671], [4.164, 3.02, 8.163], [10.401, 6.737, 11.203], [6.295, 5.944, 16.061], [4.05, 3.232, 5.015], [2.099, 6.096, 9.057], [5.555, 2.891, 5.599], [9.106, 9.603, 11.206], [9.461, 0.794, 8.446], [3.743, 1.508, 8.571], [9.966, 0.881, 6.916], [5.325, 9.816, 10.151], [0.534, 10.145, 6.604], [2.902, 4.169, 5.747], [2.411, 9.718, 8.343], [6.031, 6.124, 9.68], [6.595, 4.036, 5.087], [4.692, 2.701, 17.255], [0.008, 2.388, 6.639], [5.824, 8.083, 12.119], [7.659, 10.235, 16.887], [3.901, 5.468, 11.121], [3.669, 7.854, 10.316], [0.559, 6.25, 8.454], [9.084, 4.483, 5.686], [4.719, 8.715, 11.15], [1.488, 8.949, 7.257], [4.61, 3.826, 9.444], [8.576, 0.774, 6.106], [6.12, 1.372, 5.424], [6.996, 5.216, 7.387], [7.029, 0.372, 6.36], [2.802, 6.484, 10.478], [2.605, 8.134, 6.371], [6.599, 0.377, 7.985], [6.583, 7.89, 5.914], [1.293, 1.726, 17.152], [2.705, 8.656, 19.114], [6.117, 5.293, 22.732], [1.198, 0.045, 20.926], [4.228, 6.061, 15.162], [2.309, 8.792, 21.208], [0.905, 5.287, 14.858], [8.974, 3.544, 20.728], [2.488, 5.363, 19.171], [1.063, 5.315, 16.723], [10.163, 3.067, 16.398], [9.057, 3.475, 18.527], [3.674, 1.795, 22.696], [0.794, 9.0, 16.446], [-0.278, 0.042, 22.313], [3.728, 0.046, 20.732], [8.923, 1.795, 22.688], [2.312, 1.795, 21.217], [7.559, 5.293, 21.204], [8.922, 5.298, 22.684], [6.118, 8.788, 22.733], [9.346, 3.67, 13.884], [0.866, 1.793, 22.74], [4.973, 0.04, 22.317], [3.725, 3.542, 20.733], [7.714, 8.96, 19.16], [2.683, 1.896, 15.636], [6.444, 3.541, 20.925], [3.722, 6.95, 18.585], [4.972, 7.04, 22.31], [7.736, 5.43, 19.042], [4.972, 3.541, 22.318], [7.56, 1.792, 21.21], [2.992, 6.344, 16.725], [4.713, 8.161, 14.802], [1.195, 3.543, 20.927], [10.136, 5.132, 18.315], [4.98, 5.192, 18.451], [8.972, 7.042, 20.721], [6.445, 0.042, 20.923], [1.919, 8.875, 14.886], [5.168, 8.108, 17.997], [3.558, 3.693, 18.664], [10.22, 3.543, 22.316], [6.592, 1.692, 17.014], [2.309, 5.295, 21.21], [0.864, 5.296, 22.734], [8.976, 0.047, 20.725], [5.436, 1.803, 15.162], [3.723, 7.04, 20.726], [6.117, 1.789, 22.736], [3.635, -0.13, 18.602], [7.709, 1.689, 18.923], [-0.169, 1.902, 18.792], [9.176, 0.097, 18.552], [2.736, 1.728, 19.015], [7.334, 3.607, 17.329], [9.169, 9.874, 12.83], [-0.26, 8.939, 18.682], [10.22, 7.042, 22.308], [9.703, 8.818, 15.35], [1.191, 7.043, 20.916], [3.675, 8.791, 22.683], [7.559, 8.792, 21.202], [8.481, 10.207, 14.861], [2.045, 3.653, 17.403], [6.443, 7.042, 20.915], [0.866, 8.79, 22.733], [9.33, 7.114, 18.576], [8.924, 8.794, 22.678], [3.673, 5.296, 22.688], [7.854, 9.866, 10.281], [6.566, 5.156, 17.709], [1.761, 0.666, 12.95], [7.872, 7.508, 17.178], [7.475, 2.75, 11.201], [5.971, 1.352, 13.472], [-0.215, 0.342, 16.804], [5.485, 0.144, 17.935], [3.151, 8.278, 13.889], [8.045, 1.777, 15.559], [6.039, 8.604, 13.76], [2.242, -0.112, 17.241], [10.018, 1.208, 14.318], [0.082, 0.562, 12.802], [0.441, 7.158, 17.227], [6.572, 10.248, 13.982], [1.52, 6.792, 11.438], [9.882, 5.318, 14.0], [4.143, 4.104, 15.061], [7.371, 2.003, 12.765], [6.605, 9.072, 17.796]]}, "run_times": ["melt and quench of 2 cells with the learned potential PET-MAD, 64 runs (164 atoms): 2,243 to 5,578 s each on 4 vCPUs (AMD EPYC, Intel Xeon).", "r²SCAN relaxation, 128 runs (164 atoms): 92 to 671 s each on 16 vCPUs (AMD EPYC, Intel Xeon).", "HSE06 single point, 4 runs (164 atoms): 344 to 856 s each on 16 vCPUs (AMD EPYC, Intel Xeon)."]}